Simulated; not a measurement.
{"formula": "PbTcO4Cl", "space_group": "C2/m", "property": "spin–orbit splittings at the band edges", "method": {"name": "r²SCAN with spin–orbit coupling", "program": "dft", "known_error": "In our tests on 11 semiconductors with no atom heavier than tellurium, r²SCAN's split-off energies were typically 5% under the measured ones (in Carrier and Wei, arXiv:cond-mat/0403409), while its gaps are usually too narrow, and its spin splittings have had only one test against measurement (Sakano et al., arXiv:1205.3005)."}, "notes": ["The bands, and so the gap, were made self-consistent with spin–orbit coupling, with no atom moved.", "The crystal has an inversion, which with time reversal keeps every level twofold, so no band's spins are split.", "Coordinates of k are in the reciprocal axes of the conventional cell.", "The remaining notes are on the crystal's structure and ground state.", "The gap in r²SCAN+rVV10 is typically 20 to 30% too narrow, by our tests."], "caution": "The crystal's structure or ground state is in some doubt; see the notes after the results.", "structure": {"cell": {"a": 10.543, "b": 7.731, "c": 7.175, "beta": 104.33}, "sites": [["Pb", "4i", 0.2007, 0, 0.124], ["Tc", "4i", 0.364, 0, 0.7303], ["O", "4i", 0.272, 0, 0.4986], ["O", "4i", 0.4748, 0, 0.2679], ["O", "8j", 0.171, 0.322, 0.1454], ["Cl", "4i", 0.0268, 0, 0.7614]], "relaxed_in": "r²SCAN+rVV10", "starting_structure": "a calculated one from the Alexandria database"}, "values": {"r²SCAN_gap_without_the_coupling_eV": 2.42, "r²SCAN_gap_with_the_coupling_eV": 2.41, "valence_top_at": "near k = (0.43, 0, 0.13)", "conduction_bottom_at": "zone-boundary point k = (1, 0, −0.5)", "valence_spin_splitting_meV": 0, "valence_spin_splitting_coefficient_α_eV_Å": 0, "conduction_spin_splitting_meV": 0, "conduction_spin_splitting_coefficient_α_eV_Å": 0}, "ground_state": {"method": "r²SCAN+rVV10", "program": "dft", "energy_above_hull_meV_per_atom": 49, "magnetic_order": "none"}, "notes_on_the_results": {"notes": ["Without the coupling, neither edge is a threefold level that lies clear of the other bands, so no split-off energy is given.", "The remaining notes are on the crystal's structure and ground state.", "The crystal lies 49 meV per atom above another structure of this formula, one built by analogy with a form of PbReO₄Cl, in space group Pmn2_1."]}, "run_times": {"this_property": ["r²SCAN single point, 2 runs (14 atoms): 9 s (30 k-points) and 23 s (144 k-points) on 4 vCPUs (Intel Xeon).", "r²SCAN single point with band energies (14 atoms, 30 k-points, bands at 78 k-points): 5 s on 16 vCPUs (AMD EPYC).", "r²SCAN single point with band energies, 2 runs (14 atoms, 30 k-points): 14 s (bands at 15 k-points) and 20 s (bands at 40 k-points) on 4 vCPUs (Intel Xeon).", "r²SCAN+SOC single point with band energies (14 atoms, 30 k-points, with a search for the band edges over many further k-points): 10 s on 16 vCPUs (AMD EPYC).", "Together these used 8.4 vCPU-minutes."]}}